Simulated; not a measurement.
{"formula": "SrGeRuO5", "space_group": "C2/c", "property": "infrared spectrum", "method": {"name": "r²SCAN, from the harmonic vibrations at Γ and the Born charges, with those charges from Berry phases, and with the electronic permittivity in HSE06", "program": "dft", "known_error": "In our tests of r²SCAN on 200 measured infrared and Raman lines of 41 crystals, half of the frequencies were within 1.6% and nine in ten within 7%, soft ones worst, but no intensity was compared with a measurement; none of those tests was on a magnet."}, "notes": ["In our tests HSE06's electronic permittivity was 5% below the measured one in MnO, and 7 to 25% below PBEsol+U's in four oxides.", "By symmetry, the optical modes are 9Ag + 12Bg, seen in Raman spectra alone; and 11Au + 13Bu, seen in infrared spectra alone.", "Only a few kinds of bond are examined in naming a mode's motion, so it may also stretch others.", "The lines are at their harmonic, transverse frequencies. Stability away from Γ wasn't calculated. Intensities are areas, averaged over directions and for a mole of the formula as it's written. A relative one has the largest as 100, and is null where symmetry forbids the line. Brackets give the direction of the field that is absorbed. Only the main shares of the kinetic energy are given.", "The remaining notes are on the crystal's structure and ground state.", "r²SCAN can choose the wrong magnetic order, or give one to a crystal that really has none."], "caution": "The crystal's structure or ground state is in some doubt; see the notes after the results.", "structure": {"cell": {"a": 6.83, "b": 9.164, "c": 7.175, "beta": 113.78}, "sites": [["Sr", "4e", 0, 0.3362, 0.25], ["Ge", "4e", 0, 0.6902, 0.25], ["Ru", "4a", 0, 0, 0], ["O", "4e", 0, 0.0543, 0.25], ["O", "8f", 0.1064, 0.2061, 0.6067], ["O", "8f", 0.1878, 0.4298, 0.9231]], "relaxed_in": "r²SCAN", "starting_structure": "a calculated one from the Alexandria database"}, "values": {"infrared_active_lines": 24, "strongest_line_cm-1": 620, "its_intensity_km_per_mol": 5607, "total_intensity_km_per_mol": 10616, "highest_polar_longitudinal_frequency_cm-1": 867, "lines": [{"frequency_cm-1": 59, "symmetry": "Bg", "relative_intensity": null, "raman_active": true, "kinetic_energy": "Sr 83%"}, {"frequency_cm-1": 92, "symmetry": "Bu (⊥ b)", "relative_intensity": 1, "raman_active": false, "kinetic_energy": "Sr 68%, Ru 19%"}, {"frequency_cm-1": 119, "symmetry": "Bg", "relative_intensity": null, "raman_active": true, "kinetic_energy": "O 51%, Ge 39%"}, {"frequency_cm-1": 125, "symmetry": "Ag", "relative_intensity": null, "raman_active": true, "kinetic_energy": "Sr 65%, Ge 19%, O 16%"}, {"frequency_cm-1": 145, "symmetry": "Bg", "relative_intensity": null, "raman_active": true, "kinetic_energy": "Sr 61%, Ge 21%, O 18%"}, {"frequency_cm-1": 152, "symmetry": "Bu (⊥ b)", "relative_intensity": 0, "raman_active": false, "kinetic_energy": "Sr 50%, Ru 23%, Ge 16%"}, {"frequency_cm-1": 155, "symmetry": "Au (∥ b)", "relative_intensity": 0, "raman_active": false, "kinetic_energy": "Ru 61%, O 24%"}, {"frequency_cm-1": 174, "symmetry": "Bu (⊥ b)", "relative_intensity": 0, "raman_active": false, "kinetic_energy": "Ru 52%, O 22%, Sr 16%"}, {"frequency_cm-1": 179, "symmetry": "Au (∥ b)", "relative_intensity": 0, "raman_active": false, "kinetic_energy": "Sr 58%, Ru 20%, O 16%"}, {"frequency_cm-1": 217, "symmetry": "Ag", "relative_intensity": null, "raman_active": true, "kinetic_energy": "Ge 47%, Sr 29%, O 24%"}, {"frequency_cm-1": 218, "symmetry": "Bg", "relative_intensity": null, "raman_active": true, "kinetic_energy": "O 83%"}, {"frequency_cm-1": 225, "symmetry": "Bg", "relative_intensity": null, "raman_active": true, "kinetic_energy": "Ge 56%, Sr 29%, O 16%"}, {"frequency_cm-1": 229, "symmetry": "Bu (⊥ b)", "relative_intensity": 3, "raman_active": false, "kinetic_energy": "Ru 41%, Ge 33%, O 24%"}, {"frequency_cm-1": 243, "symmetry": "Bu (⊥ b)", "relative_intensity": 0, "raman_active": false, "kinetic_energy": "O 50%, Ge 34%"}, {"frequency_cm-1": 244, "symmetry": "Ag", "relative_intensity": null, "raman_active": true, "kinetic_energy": "O 93%"}, {"frequency_cm-1": 247, "symmetry": "Au (∥ b)", "relative_intensity": 7, "raman_active": false, "kinetic_energy": "O 78%"}, {"frequency_cm-1": 273, "symmetry": "Au (∥ b)", "relative_intensity": 0, "raman_active": false, "kinetic_energy": "O 66%, Ru 33%"}, {"frequency_cm-1": 279, "symmetry": "Bu (⊥ b)", "relative_intensity": 2, "raman_active": false, "kinetic_energy": "O 77%, Ru 17%"}, {"frequency_cm-1": 289, "symmetry": "Bg", "relative_intensity": null, "raman_active": true, "kinetic_energy": "O 77%, Ge 22%"}, {"frequency_cm-1": 297, "symmetry": "Ag", "relative_intensity": null, "raman_active": true, "kinetic_energy": "O 99%"}, {"frequency_cm-1": 311, "symmetry": "Au (∥ b)", "relative_intensity": 5, "raman_active": false, "kinetic_energy": "Ru 49%, O 28%, Ge 21%"}, {"frequency_cm-1": 315, "symmetry": "Bu (⊥ b)", "relative_intensity": 1, "raman_active": false, "kinetic_energy": "O 74%, Ru 18%"}, {"frequency_cm-1": 341, "symmetry": "Bg", "relative_intensity": null, "raman_active": true, "kinetic_energy": "O 98%"}, {"frequency_cm-1": 350, "symmetry": "Au (∥ b)", "relative_intensity": 0, "raman_active": false, "kinetic_energy": "O 61%, Ru 38%"}, {"frequency_cm-1": 356, "symmetry": "Ag", "relative_intensity": null, "raman_active": true, "kinetic_energy": "O 99%"}, {"frequency_cm-1": 357, "symmetry": "Bu (⊥ b)", "relative_intensity": 6, "raman_active": false, "kinetic_energy": "O 67%, Ru 31%"}, {"frequency_cm-1": 381, "symmetry": "Bu (⊥ b)", "relative_intensity": 9, "raman_active": false, "kinetic_energy": "O 80%"}, {"frequency_cm-1": 382, "symmetry": "Au (∥ b)", "relative_intensity": 0, "raman_active": false, "kinetic_energy": "O 80%, Ru 15%"}, {"frequency_cm-1": 400, "symmetry": "Ag", "relative_intensity": null, "raman_active": true, "kinetic_energy": "O 82%, Ge 18%"}, {"frequency_cm-1": 411, "symmetry": "Bg", "relative_intensity": null, "raman_active": true, "kinetic_energy": "O 82%, Ge 16%"}, {"frequency_cm-1": 429, "symmetry": "Au (∥ b)", "relative_intensity": 2, "raman_active": false, "kinetic_energy": "O 50%, Ru 40%"}, {"frequency_cm-1": 473, "symmetry": "Au (∥ b)", "relative_intensity": 6, "raman_active": false, "kinetic_energy": "O 89%", "motion": "stretches Ru–O"}, {"frequency_cm-1": 479, "symmetry": "Bg", "relative_intensity": null, "raman_active": true, "kinetic_energy": "O 91%"}, {"frequency_cm-1": 487, "symmetry": "Bu (⊥ b)", "relative_intensity": 6, "raman_active": false, "kinetic_energy": "O 76%", "motion": "stretches Ru–O"}, {"frequency_cm-1": 494, "symmetry": "Ag", "relative_intensity": null, "raman_active": true, "kinetic_energy": "O 99%"}, {"frequency_cm-1": 620, "symmetry": "Bu (⊥ b)", "relative_intensity": 100, "raman_active": false, "kinetic_energy": "O 88%", "motion": "stretches Ru–O"}, {"frequency_cm-1": 676, "symmetry": "Bu (⊥ b)", "relative_intensity": 20, "raman_active": false, "kinetic_energy": "O 86%", "motion": "stretches Ge–O"}, {"frequency_cm-1": 703, "symmetry": "Au (∥ b)", "relative_intensity": 17, "raman_active": false, "kinetic_energy": "O 87%", "motion": "stretches Ge–O"}, {"frequency_cm-1": 719, "symmetry": "Bu (⊥ b)", "relative_intensity": 3, "raman_active": false, "kinetic_energy": "O 86%", "motion": "stretches Ge–O"}, {"frequency_cm-1": 729, "symmetry": "Bg", "relative_intensity": null, "raman_active": true, "kinetic_energy": "O 87%", "motion": "stretches Ge–O"}, {"frequency_cm-1": 740, "symmetry": "Ag", "relative_intensity": null, "raman_active": true, "kinetic_energy": "O 88%", "motion": "stretches Ge–O"}, {"frequency_cm-1": 752, "symmetry": "Bg", "relative_intensity": null, "raman_active": true, "kinetic_energy": "O 86%", "motion": "stretches Ge–O"}, {"frequency_cm-1": 773, "symmetry": "Au (∥ b)", "relative_intensity": 0, "raman_active": false, "kinetic_energy": "O 98%", "motion": "stretches Ge–O and Ru–O"}, {"frequency_cm-1": 788, "symmetry": "Ag", "relative_intensity": null, "raman_active": true, "kinetic_energy": "O 99%", "motion": "stretches Ge–O and Ru–O"}, {"frequency_cm-1": 830, "symmetry": "Bg", "relative_intensity": null, "raman_active": true, "kinetic_energy": "O 99%", "motion": "stretches Ru–O"}]}, "ground_state": {"method": "r²SCAN", "program": "dft", "energy_above_hull_meV_per_atom": 18, "magnetic_order": "antiferromagnetic"}, "notes_on_the_results": {"notes": ["The Born charges, as means over directions and each element's atoms, are 2.57 for Sr, 3.68 for Ge, 5.88 for Ru and −2.43 for O. A line's dipole needn't follow from the mean Born charges, since their principal values run from 3.33 to 10.10 for Ru and from −8.56 to −0.86 for O.", "The remaining notes are on the crystal's structure and ground state.", "Without a U, the gap in r²SCAN of a compound with moments on an open d shell can be several times too narrow.", "The ground state leaves out spin–orbit coupling, which is strong on Ru, and can change or remove the moments, and with them the order and any gap."]}, "run_times": {"this_property": ["r²SCAN finite-difference Γ-point phonons with their ground state (32 atoms, 96 k-points, spin-polarised): 35 min on 16 vCPUs (Intel Xeon).", "r²SCAN single point with Berry-phase polarisation, 25 runs (32 atoms, 144 k-points, spin-polarised): 43 s to 4.3 min each on 16 vCPUs, summing to 46 min.", "HSE06 single point (32 atoms, 24 k-points, spin-polarised): 1.9 min on 16 vCPUs (Intel Xeon).", "HSE06 DFPT permittivity and Born charges with their ground state (32 atoms, 24 k-points, further k-points of its own for the field's response, spin-polarised): 31 min on 32 vCPUs (AMD EPYC).", "Together these used 39 vCPU-hours."]}}